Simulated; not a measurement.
{"formula": "In4As3Se", "space_group": "I-42m", "property": "dilute substitutional solute", "of": {"solute": "Ba"}, "method": {"name": "r²SCAN+rVV10 supercell, relaxed in a fixed cell and corrected for its strain", "program": "dft", "known_error": "In pure non-magnetic metals, plain r²SCAN missed 22 measured heats of solution by 0.13 eV on average and up to 0.5, 32 changes of volume by 0.6 Å³ and up to 3.8, with transition metals' the worst, and 18 bindings with a vacancy by 0.07 eV and up to 0.2, and all three heats at saturation were 0.3 to 0.7 eV too high; no compound was checked."}, "notes": ["One atom of Ba took the place of one of In or As or Se in a supercell of 48 atoms that repeats every 11.6 Å, and the atoms were relaxed in the fixed cell. Each of four unlike sites was calculated.", "An element's sites are numbered in the order in which the structure lists them."], "values": {"replaces": "In", "heat_of_solution_from_its_element_eV": -2.52, "chemical_potential_of_the_replaced_atom_for_that_heat_from_its_element_eV": -0.58, "heat_of_solution_at_saturation_eV": 1.62, "change_of_volume_Å3_per_solute_atom": 11.5}, "structure": {"cell": {"a": 6.181, "c": 12.36}, "sites": [["In", "8i", 0.2431, 0.2431, 0.1281], ["As", "2a", 0, 0, 0], ["As", "4d", 0, 0.5, 0.25], ["Se", "2b", 0, 0, 0.5]], "relaxed_in": "r²SCAN+rVV10", "starting_structure": "a calculated one from the Materials Project"}, "ground_state": {"method": "r²SCAN+rVV10", "program": "dft", "energy_above_hull_meV_per_atom": 104, "magnetic_order": "none"}, "notes_on_the_results": {"notes": ["Its heat of solution on In is −2.52 eV, counted from bcc Ba (space group Im-3m), so dissolving it gives off heat. By these energies the host lies above a mixture of other phases, and so can't grow in equilibrium. The conditions that those would set stand in for its growth, and of them the one that favours the solute most is taken, with a chemical potential, counted from the element at 0 K, of −0.58 eV for In, in equilibrium with solid InSe from the Materials Project and solid In₂Se₃ from the Materials Project. The heat would be −1.82 eV on As2, −1.76 eV on As1 and −1.65 eV on Se, in the growth that favours each. So those differences needn't be site preferences. The Ba prefers the site of In to that of As2 by 1.27 eV where the host is grown poorest in In, and the site of In to that of As2 by 0.12 eV where it is poorest in As or Se. At saturation the heat on In is 1.62 eV, with chemical potentials, counted from the elements at 0 K, of −3.56 eV for Ba and 0.00 eV for In, in equilibrium with elemental In, solid InSe from the Materials Project and solid Ba₂In₂Se₅ from the Materials Project. The higher the heat at saturation, the less dissolves. The host lies 104 meV per atom above its competing phases of other formulas, and is taken as level with them for the chemical potentials, which is a convention: setting them by the host and some of those phases could move a heat by many times that much.", "With the Ba on In, relaxing moves the nearest atoms: 3 As by 0.09 Å outwards on average; 1 Se by 1.12 Å outwards. The Ba ends 0.81 Å off the site, and as nearest neighbours has 1 Se at 3.06 Å and 3 As at 3.11 Å. By the cell's stress and the host's bulk modulus, each atom of Ba would swell the crystal by 11.5 Å³, or 39% of a mean atom's volume. This state has no moments, and no run started with one on the solute.", "On As2 the Ba would change the volume by +12.0 Å³, ends 2.00 Å off the site, and has 1 Se at 3.19 Å, 3 As at 3.24 to 3.47 Å and 6 In at 3.32 to 3.72 Å. On As1 it would change the volume by −16.1 Å³, ends 1.92 Å off the site, and has 1 Se at 3.22 Å, 5 In at 3.23 to 3.84 Å and 3 As at 3.23 to 3.72 Å. On Se it would change the volume by −21.3 Å³, ends 1.73 Å off the site, and has 4 In at 3.20 to 3.42 Å and 4 As at 3.23 to 3.76 Å.", "No site between the atoms was calculated. Each cell was relaxed again after the Ba had been pushed 0.3 Å off its place, so that no symmetry could hold it. That gained no more than 0.02 eV. A lower form may still have been missed. Zero-point motion and the entropy of vibrations are left out."]}, "run_times": {"this_property": ["Choice of a supercell: 2 s on 16 vCPUs (AMD EPYC).", "r²SCAN+rVV10 single point (8 atoms, 720 k-points): 4 s on one H100 GPU.", "r²SCAN+rVV10 single point, 8 runs: from 61 s (8 atoms, 720 k-points) to 9.7 min (48 atoms, 120 k-points) on 16 vCPUs (Intel Xeon), summing to 46 min.", "r²SCAN+rVV10 relaxation in a fixed cell, 12 runs (48 atoms, 12 k-points): from 49 s (7 steps) to 7.8 min (24 steps) on 16 vCPUs, summing to 39 min.", "Together these used 23 vCPU-hours and 4 s of an H100.", "Its runs, timed or not, include those on the perfect crystal, but not any shared ones behind its elements' energies and its competing phases."]}}